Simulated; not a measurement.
{"formula": "Sr3NiTa2O9", "space_group": "P-3m1", "property": "infrared spectrum", "method": {"name": "r²SCAN+U (U = 2.4 eV on Ni), from the harmonic vibrations at Γ and the Born charges, with those charges from Berry phases, and with the electronic permittivity in HSE06", "program": "dft", "known_error": "In our tests of r²SCAN on 200 measured infrared and Raman lines of 41 crystals, half of the frequencies were within 1.6% and nine in ten within 7%, soft ones worst, but no intensity was compared with a measurement; none of those tests was on a magnet."}, "notes": ["By symmetry, the optical modes are 4A1g + 5Eg, seen in Raman spectra alone; 7A2u + 9Eu, seen in infrared spectra alone; and 2A1u + A2g, seen in neither.", "Only a few kinds of bond are examined in naming a mode's motion, so it may also stretch others.", "The magnetic order has less symmetry than the atoms, and the modes are averaged over its domains, so any splitting that it causes is left out.", "The lines are at their harmonic, transverse frequencies. Stability away from Γ wasn't calculated. Intensities are areas, averaged over directions and for a mole of the formula as it's written. A relative one has the largest as 100, and is null where symmetry forbids the line. Brackets give the direction of the field that is absorbed. Only the main shares of the kinetic energy are given.", "The values leave out spin–orbit coupling.", "The remaining notes are on the crystal's structure and ground state.", "In our tests on oxides of divalent Mn or Ni, the gap in r²SCAN with a U was mostly too narrow, by up to 1.8 eV.", "r²SCAN+U can choose the wrong magnetic order, or give one to a crystal that really has none."], "caution": "Some of these results are doubtful; see the notes after them.", "structure": {"cell": {"a": 5.644, "c": 6.951}, "sites": [["Sr", "1a", 0, 0, 0], ["Sr", "2d", "1/3", "2/3", 0.3403], ["Ni", "1b", 0, 0, 0.5], ["Ta", "2d", "1/3", "2/3", 0.8214], ["O", "3e", 0.5, 0, 0], ["O", "6i", 0.169, 0.831, 0.6722]], "relaxed_in": "r²SCAN+U (U = 2.4 eV on Ni)", "starting_structure": "a calculated one, made by putting other elements into a structure from the Materials Project or the Crystallography Open Database and relaxing it with the learned potential PET-OMat"}, "values": {"infrared_active_lines": 16, "strongest_line_cm-1": 588, "its_intensity_km_per_mol": 2800, "total_intensity_km_per_mol": 15963, "highest_polar_longitudinal_frequency_cm-1": 878, "lines": [{"frequency_cm-1": 32, "symmetry": "A1u", "relative_intensity": null, "raman_active": false, "kinetic_energy": "O 100%"}, {"frequency_cm-1": 38, "symmetry": "Eu (⊥ c)", "relative_intensity": 0, "raman_active": false, "kinetic_energy": "O 97%"}, {"frequency_cm-1": 42, "symmetry": "A2g", "relative_intensity": null, "raman_active": false, "kinetic_energy": "O 100%"}, {"frequency_cm-1": 84, "symmetry": "Eg", "relative_intensity": null, "raman_active": true, "kinetic_energy": "O 53%, Ta 28%, Sr 18%"}, {"frequency_cm-1": 89, "symmetry": "A2u (∥ c)", "relative_intensity": 0, "raman_active": false, "kinetic_energy": "Sr 88%"}, {"frequency_cm-1": 96, "symmetry": "Eu (⊥ c)", "relative_intensity": 33, "raman_active": false, "kinetic_energy": "Sr 74%"}, {"frequency_cm-1": 98, "symmetry": "Eg", "relative_intensity": null, "raman_active": true, "kinetic_energy": "Sr 77%, O 22%"}, {"frequency_cm-1": 103, "symmetry": "A1g", "relative_intensity": null, "raman_active": true, "kinetic_energy": "Sr 88%"}, {"frequency_cm-1": 105, "symmetry": "A2u (∥ c)", "relative_intensity": 27, "raman_active": false, "kinetic_energy": "Sr 70%, O 20%"}, {"frequency_cm-1": 113, "symmetry": "Eu (⊥ c)", "relative_intensity": 25, "raman_active": false, "kinetic_energy": "Sr 88%"}, {"frequency_cm-1": 217, "symmetry": "Eu (⊥ c)", "relative_intensity": 52, "raman_active": false, "kinetic_energy": "O 85%"}, {"frequency_cm-1": 222, "symmetry": "A1u", "relative_intensity": null, "raman_active": false, "kinetic_energy": "O 100%"}, {"frequency_cm-1": 223, "symmetry": "A1g", "relative_intensity": null, "raman_active": true, "kinetic_energy": "Ta 79%"}, {"frequency_cm-1": 241, "symmetry": "Eg", "relative_intensity": null, "raman_active": true, "kinetic_energy": "Ta 64%, O 33%"}, {"frequency_cm-1": 242, "symmetry": "Eu (⊥ c)", "relative_intensity": 88, "raman_active": false, "kinetic_energy": "O 68%, Ta 26%"}, {"frequency_cm-1": 257, "symmetry": "A2u (∥ c)", "relative_intensity": 3, "raman_active": false, "kinetic_energy": "Ni 84%"}, {"frequency_cm-1": 261, "symmetry": "Eu (⊥ c)", "relative_intensity": 32, "raman_active": false, "kinetic_energy": "Ni 82%, O 15%"}, {"frequency_cm-1": 276, "symmetry": "A2u (∥ c)", "relative_intensity": 71, "raman_active": false, "kinetic_energy": "O 64%, Ta 28%"}, {"frequency_cm-1": 376, "symmetry": "Eg", "relative_intensity": null, "raman_active": true, "kinetic_energy": "O 95%"}, {"frequency_cm-1": 410, "symmetry": "Eu (⊥ c)", "relative_intensity": 0, "raman_active": false, "kinetic_energy": "O 99%"}, {"frequency_cm-1": 422, "symmetry": "A1g", "relative_intensity": null, "raman_active": true, "kinetic_energy": "O 92%"}, {"frequency_cm-1": 431, "symmetry": "A2u (∥ c)", "relative_intensity": 0, "raman_active": false, "kinetic_energy": "O 97%"}, {"frequency_cm-1": 588, "symmetry": "Eu (⊥ c)", "relative_intensity": 100, "raman_active": false, "kinetic_energy": "O 100%", "motion": "stretches Ta–O"}, {"frequency_cm-1": 633, "symmetry": "A2u (∥ c)", "relative_intensity": 80, "raman_active": false, "kinetic_energy": "O 97%", "motion": "stretches Ta–O"}, {"frequency_cm-1": 652, "symmetry": "Eg", "relative_intensity": null, "raman_active": true, "kinetic_energy": "O 97%", "motion": "stretches Ta–O and Ni–O"}, {"frequency_cm-1": 689, "symmetry": "Eu (⊥ c)", "relative_intensity": 57, "raman_active": false, "kinetic_energy": "O 97%", "motion": "stretches Ta–O and Ni–O"}, {"frequency_cm-1": 853, "symmetry": "A1g", "relative_intensity": null, "raman_active": true, "kinetic_energy": "O 97%", "motion": "stretches Ta–O and Ni–O"}, {"frequency_cm-1": 878, "symmetry": "A2u (∥ c)", "relative_intensity": 0, "raman_active": false, "kinetic_energy": "O 99%", "motion": "stretches Ta–O"}]}, "ground_state": {"method": "r²SCAN+U", "program": "dft", "energy_above_hull_meV_per_atom": 0, "magnetic_order": "antiferromagnetic"}, "notes_on_the_results": {"notes": ["Those differ slightly, which adds to the error of any difference between the runs, and can by itself fail a check.", "The field's k-mesh was a little too coarse. So HSE06's response is corrected by half of the change that PBEsol+U shows from that mesh to a converged one, since HSE06's electronic permittivity changed by about that share in our tests. Uncorrected, the mean electronic permittivity is 4.07. In our tests HSE06's electronic permittivity was 5% below the measured one in MnO, and 7 to 25% below PBEsol+U's in four oxides.", "The second strongest line, at 242 cm⁻¹, is 88% as strong as the strongest, so a small error could make them change places.", "The Born charges, as means over directions and each element's atoms, are 2.57 for Sr, 2.38 for Ni, 6.61 for Ta and −2.59 for O. A line's dipole needn't follow from the mean Born charges, since their principal values run from −5.15 to −1.71 for O.", "The lowest vibration at Γ, at 32 cm⁻¹, is too near zero to tell whether the crystal would distort."]}, "run_times": {"this_property": ["r²SCAN+U finite-difference Γ-point phonons with their ground state (30 atoms, 24 k-points, spin-polarised): 12 min on 16 vCPUs (Intel Xeon).", "r²SCAN+U single point with Berry-phase polarisation, 28 runs (30 atoms, 48 k-points, spin-polarised): 24 to 63 s each on 16 vCPUs (Intel Xeon), summing to 20 min.", "HSE06 single point (30 atoms, 8 k-points, spin-polarised): 34 s on 16 vCPUs (Intel Xeon).", "HSE06 DFPT permittivity and Born charges with their ground state (30 atoms, 8 k-points, spin-polarised): 19 min on 32 vCPUs (Intel Xeon).", "PBEsol+U single point (30 atoms, 24 k-points, spin-polarised): 31 s on 4 vCPUs (AMD EPYC).", "PBEsol+U single point (30 atoms, 96 k-points, spin-polarised): 30 s on 16 vCPUs (Intel Xeon).", "PBEsol+U single point with band energies, 2 runs (30 atoms, 96 k-points, spin-polarised): 41 s (bands at 16 k-points) and 57 s (bands at 68 k-points) on 16 vCPUs (Intel Xeon).", "PBEsol+U DFPT permittivity and Born charges with their ground state (30 atoms, 8 k-points, spin-polarised): 3.5 min on 16 vCPUs (Intel Xeon).", "PBEsol+U DFPT permittivity and Born charges with their ground state (30 atoms, 24 k-points, further k-points of its own for the field's response, spin-polarised): 3.4 min on 16 vCPUs (Intel Xeon).", "Together these used 21 vCPU-hours."]}}